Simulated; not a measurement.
{"formula": "Te2O3F2", "space_group": "P-1", "property": "point defect", "of": {"defect": "S on F's site", "site": ["F", "2i", 0.1762, 0.4606, 0.708]}, "method": {"name": "HSE06 supercell at one k-point, with the atoms held where r²SCAN+rVV10 left them after a search in PBEsol, and corrected for its size", "program": "VASP 6.6.1, with our DFT code for the band gap and the permittivities, and pydefect 0.10.1 for the correction", "known_error": "Only two deep acceptors' levels were checked, which were 0.06 and 0.13 eV deeper than measured."}, "notes": ["Charges from +3 to −1 were calculated, in a supercell of 70 atoms whose images lie 9.9 Å apart. There, at one mean-value k-point, away from Γ, VASP relaxed 19 defect structures with PBEsol, and then, with r²SCAN+rVV10, the best at each charge that the defect held. A relaxation stops, often at its first step in the second functional, once it is predicted to gain under 4 meV more in the first or 8 meV in the second, and that gain is counted. One that runs out of steps may have up to 50 meV left. The size correction (after Kumagai and Oba) uses a static permittivity of 8 to 21 by axis. Of two sites it is on the one that is lowest at a charge of −1, by 0.53 eV in PBEsol. Its other charges were started only there, and on another site its levels may differ.", "The remaining notes are on the crystal's structure and ground state.", "The gap in r²SCAN+rVV10 is typically 20 to 30% too narrow, by our tests."], "caution": "Some of these results are doubtful; see the notes after them.", "structure": {"cell": {"a": 5.073, "b": 6.225, "c": 6.821, "alpha": 98.32, "beta": 110.6, "gamma": 92.58}, "sites": [["Te", "2i", 0.1189, 0.4026, 0.2151], ["Te", "2i", 0.364, 0.0279, 0.7552], ["O", "2i", 0.0104, 0.8726, 0.7044], ["O", "2i", 0.14, 0.6838, 0.0665], ["O", "2i", 0.3874, 0.1504, 0.0699], ["F", "2i", 0.1762, 0.4606, 0.708], ["F", "2i", 0.3897, 0.8019, 0.5224]], "relaxed_in": "r²SCAN+rVV10", "starting_structure": "a calculated one from the Materials Project"}, "values": {"host_band_gap_eV": 4.66, "stable_charges": [3, 1, 0, -1], "further_charges_may_be_stable": true, "transition_levels": [{"charges": "+3/+1", "above_valence_band_eV": 1.51, "below_conduction_band_eV": 3.15}, {"charges": "+1/0", "above_valence_band_eV": 1.66, "below_conduction_band_eV": 3.0}, {"charges": "0/-1", "above_valence_band_eV": 1.76, "below_conduction_band_eV": 2.9}]}, "ground_state": {"method": "r²SCAN+rVV10", "program": "our DFT code", "energy_above_hull_meV_per_atom": 0, "magnetic_order": "none"}, "notes_on_the_results": {"notes": ["VASP then ran HSE06 on five of the defect's structures and on the perfect cell, with the atoms held. Those are the states that were stable in r²SCAN or might become so, and the hybrid hasn't tested any other charge. The valence-band top is the perfect cell's highest level, moved by r²SCAN's step from its k-point to the true top, and the gap of 4.7 eV is HSE06's by our DFT code. These values leave out spin–orbit coupling, which narrows the ground state's gap by 0.06 eV.", "As the Fermi level rises through the gap, the defect's charge goes from +3 to +1, then 0, then −1. (+3/+1) lies 1.51 eV above the valence-band top and 3.15 eV below the conduction-band bottom. It takes more than one electron at once (negative U), and there the charge +2 lies 0.81 eV higher. (+1/0) lies 1.66 eV above the valence-band top and 3.00 eV below the conduction-band bottom. (0/−1) lies 1.76 eV above the valence-band top and 2.90 eV below the conduction-band bottom.", "Counting from the valence-band top, the study from r²SCAN+rVV10's energies, in the same gap, has (+3/+1) at 1.38 eV; (+1/0) at 1.57 eV; (0/−1) at 1.79 eV.", "At a charge of −1, it has 2 Te at 2.30 to 2.74 Å, where F had 2 Te at 1.94 to 2.92 Å, and lies 0.5 Å off the site. At a charge of 0, with one unpaired electron and 61% of the atoms' spin on one S, it has 2 Te at 2.41 to 2.81 Å, 1 O at 2.93 Å and 1 F at 2.93 Å, where F had 2 Te at 1.94 to 2.92 Å, 1 F at 2.97 Å and 1 O at 3.03 Å, and lies 0.4 Å off the site. At a charge of +1, it has 2 Te at 2.37 to 2.59 Å, where F had 1 Te at 1.94 Å, and lies 0.5 Å off the site, and one F atom has moved 0.8 Å towards the defect's site. At a charge of +3, it has 1 O at 1.49 Å and 1 F at 1.61 Å, where F had 1 Te at 1.94 Å (of which 1 Te is now 3.44 Å away), and lies 2.0 Å off the site, and one Te atom has moved 1.1 Å away from the defect's site.", "At a charge of +3, HSE06 leaves a force of 0.8 eV/Å, net of any in the perfect cell, on an atom, so that state might gain up to some tenths of an eV by relaxing.", "No charge more positive than +3 was calculated, though it may reach one, so a level may be missing. At a charge of +3 it has moved so far that it is really an interstitial beside a vacancy. Only the nearest neighbours are listed, so longer bonds may be left out.", "The charge 0 is stable by only 0.05 eV, which is within this method's error, so it may not be stable at all. HSE06 often makes so wide a gap too narrow, by a few tenths of an eV or, in the widest, by over 2 eV, so levels may lie further from one edge or both than is given, and one just inside the true gap may be missed."]}, "run_times": {"this_property": ["Our DFT code, r²SCAN single point (14 atoms, 48 k-points): 10 s on 4 vCPUs (AMD EPYC).", "Our DFT code, r²SCAN single point (14 atoms, 210 k-points): 9 s on 16 vCPUs (AMD EPYC).", "Our DFT code, r²SCAN single point with band energies, 2 runs (14 atoms): 8 s (112 k-points, bands at 4 k-points) and 11 s (48 k-points, bands at 179 k-points) on 16 vCPUs (AMD EPYC).", "Our DFT code, r²SCAN single point with band energies, 2 runs (14 atoms, 48 k-points): 11 s (bands at 15 k-points) and 12 s (bands at 38 k-points) on 4 vCPUs (AMD EPYC).", "Our DFT code, HSE06 single point with band energies (14 atoms, 36 k-points, bands at 6 k-points): 83 s on 16 vCPUs (AMD EPYC).", "Our DFT code, r²SCAN DFPT Γ-point phonons, permittivity and Born charges with their ground state (14 atoms, 48 k-points, further k-points of its own for the field's response): 34 s on 16 vCPUs (AMD EPYC).", "pydefect, finite-size charge corrections, 24 runs: 2 to 4 s each on 4 vCPUs, summing to 62 s.", "Its runs, timed or not, include those on the perfect crystal, and the semilocal search for the defect's structures."]}}